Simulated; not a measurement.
{"kind": "a ferroelectric domain wall in a random alloy", "material": "Al₀.₉₅₈La₀.₀₄₂N", "phase": "wurtzite (P6₃mc), whose non-polar parent has flat hexagonal layers. That phase is assumed, and needn't be the stable one, nor switch in practice", "condition": "on its own relaxed lattice", "wall": "180° wall on (11-20), the armchair inversion boundary", "method": "Plane-wave PAW DFT at 0 K, with no applied field and no zero-point energy, in the DFT code, whose builds are named with the runs below. The main method is r²SCAN+rVV10, on whose forces the structures were relaxed. The periodic cell has 240 sites and two walls, and is 24 Å long. It holds one random arrangement (number 1), with the guests spread evenly over the planes, and its lattice is the single domain's, relaxed in the host's shape. The wall's energy is the mean of four walls, from two cells in which the domains have changed places, so that the alloy's local preference for either domain cancels. One wall was then put at four places, 1.6 Å apart, which climbing elastic bands join, with the wall held flat, so that all the rows of atoms in one plane reverse together. A wall that moves row by row meets lower barriers. The learned potential PET-MAD proposed starts and steps. It relaxed 6 shaken copies of each single domain, 11 of each place of the wall and several starting paths for each band, and DFT tried the lowest. A copy of a single domain in which a row had reversed wasn't counted, though in a rich alloy one can be lower. The values in r²SCAN, PBEsol, LDA and HSE06 are single points on the main method's structures, stretched as each one's lattice of the pure host is, which tend to agree better than separate relaxations would. In a rich alloy the pure host's stretch leaves the other methods under stress. The DFT code's energies are on a shifted 2×2×1 k-mesh, at a cutoff of 540 eV (510 in HSE06). Its search for lower electronic states was on for each of those points, which were closed shells, without spin.", "numerical_checks": "One arrangement in a small cell is only a sample. Along one series of AlScN the wall's energy strayed from a smooth trend by up to about 20%. Barriers hold only for the cell that is named, since in AlN eight lone defects' effects on one changed by 100% of their mean size, on average, in a cell of twice the area.", "series": ["The 180° wall on (11-20), the armchair inversion boundary, in AlN alloyed with La, in arrangement 1, changing the share of its Al that is replaced", "The 180° wall on (11-20), the armchair inversion boundary, in AlN with about 4% of its Al replaced, in arrangement 1, changing the guests"], "lab_check": "No measured barrier or binding energy was found, nor any directly measured wall energy, so those are unchecked. The main method met five of six marks on walls' structure and gap, which were set beforehand. At GaN's (10-10) wall one domain's Ga layers lie 7.5 pm along c from the other's N layers, against a measured 8 ± 1 (7% less), and the wall expands by 4.7 pm, against 0 ± 4, which is the miss (1.7% of the planes' spacing; Labat et al., doi:10.1021/acsnano.5b03857). That plane is lower than (11-20), as is seen. The gap there is unchanged within 0.4%, where luminescence suggests a fall of 0.55% (arXiv:1607.04036). That met its mark only barely, so small changes of a gap shouldn't be trusted. In GaN with 31% Sc, the steps between facing columns are 2% larger for the metals, and 15% smaller for N, than those imaged in a film that its authors modelled at that share (arXiv:2312.08645).", "wall_energy_mJ_per_m2": {"r²SCAN+rVV10": 270, "r²SCAN": 255, "PBEsol": 264, "LDA": 279, "HSE06": 258}, "mean_barrier_of_the_three_steps_in_both_directions_mJ_per_m2": {"r²SCAN+rVV10": 285, "r²SCAN": 284, "PBEsol": 261, "LDA": 275, "HSE06": 282}, "agreement": "The methods agree on the sign of the wall's energy, and span 9% of the largest value. The methods agree on the sign of the mean barrier to one step of the wall, and span 8% of the largest value.", "frame": "The wall lies in the xy plane, with the domain A above it and B below, and a step moves it upwards, so that B grows. From the non-polar parent, A's cations are shifted against its anions towards +x, and B's towards −x, and at a 90° wall both towards +z as well. A row is a line of atoms along x.", "steps": [{"band": 1, "cations_in_the_rows_that_reverse": {"Al": 8}, "barrier_upwards_and_downwards_eV": {"r²SCAN+rVV10": [2.094, 2.088], "r²SCAN": [2.087, 2.078], "PBEsol": [1.932, 1.933], "LDA": [2.008, 2.011], "HSE06": [2.061, 2.053]}}, {"band": 2, "cations_in_the_rows_that_reverse": {"Al": 7, "La": 1}, "barrier_upwards_and_downwards_eV": {"r²SCAN+rVV10": [1.56, 1.918], "r²SCAN": [1.57, 1.925], "PBEsol": [1.45, 1.764], "LDA": [1.503, 1.83], "HSE06": [1.563, 1.909]}}, {"band": 3, "cations_in_the_rows_that_reverse": {"Al": 8}, "barrier_upwards_and_downwards_eV": {"r²SCAN+rVV10": [2.075, 1.92], "r²SCAN": [2.069, 1.916], "PBEsol": [1.903, 1.772], "LDA": [1.97, 1.833], "HSE06": [2.043, 1.898]}}], "in_r²SCAN+rVV10": {"lattice_Å": {"a": 3.138, "c": 5.031}, "shift_between_the_domains_as_a_share_of_the_pure_host's": 1.012, "wall's_area_in_the_cell_Å2": 109.4, "pure_host's_wall_energy_mJ_per_m2": 299, "bonds_and_charges": {"about": "An ion's neighbours are the counter-ions within 1.27 times the mean of its three shortest bonds.", "in_a_single_domain": {"Al": {"ions_by_number_of_neighbours": {"4": 115}, "shortest_mean_longest_bond_Å": [1.833, 1.898, 2.001], "least_and_most_Bader_charge": [2.49, 2.5]}, "N": {"least_and_most_Bader_charge": [-2.51, -2.31]}, "La": {"ions_by_number_of_neighbours": {"4": 5}, "shortest_mean_longest_bond_Å": [2.25, 2.297, 2.354], "least_and_most_Bader_charge": [1.79, 1.82]}}, "within_2.9_Å_of_the_walls": {"Al": {"ions_by_number_of_neighbours": {"4": 62}, "shortest_mean_longest_bond_Å": [1.815, 1.891, 1.988], "least_and_most_Bader_charge": [2.49, 2.5]}, "N": {"least_and_most_Bader_charge": [-2.51, -2.3]}, "La": {"ions_by_number_of_neighbours": {"4": 1, "5": 1}, "shortest_mean_longest_bond_Å": [2.214, 2.356, 2.762], "least_and_most_Bader_charge": [1.8, 1.82]}}}}, "gap_on_the_k-mesh,_which_misses_Γ,_in_a_single_domain_and_with_the_walls_eV": {"r²SCAN+rVV10": [4.25, 3.78], "HSE06": [5.15, 4.63]}, "structure_in_r²SCAN+rVV10": {"about": "The atoms within 2.9 Å of the plane where the domains were joined, in Å.", "cell": [[10.062, 0.0, 0.0], [0.0, 10.871, 0.0], [-0.019, 2.708, 23.619]], "atoms": ["Al -0.250 4.472 -2.379", "Al 2.140 6.287 -2.378", "N 0.266 6.306 -2.320", "N 2.487 4.445 -2.376", "Al -0.253 9.879 -2.381", "Al 2.301 0.812 -2.405", "N 0.424 0.777 -2.438", "N 2.873 9.883 -2.390", "La 4.815 4.412 -2.313", "Al 7.356 6.365 -2.450", "N 5.506 6.587 -2.410", "N 7.827 4.535 -2.459", "Al 4.770 9.891 -2.416", "Al 7.310 0.844 -2.544", "N 5.385 0.831 -2.392", "N 7.879 9.887 -2.392", "Al -0.140 1.747 -0.931", "Al 2.121 3.513 -0.798", "N 0.240 3.570 -0.780", "N 2.855 1.757 -0.824", "Al -0.258 7.223 -0.795", "Al 2.279 8.952 -0.844", "N 0.353 8.983 -0.836", "N 2.834 7.150 -0.846", "Al 4.763 1.642 -0.772", "Al 7.475 3.574 -0.866", "N 5.638 3.220 -0.509", "N 8.122 1.923 -1.310", "Al 4.755 7.235 -0.854", "Al 7.212 8.888 -0.880", "N 5.279 9.002 -0.848", "N 7.913 7.172 -0.875", "Al 0.450 9.913 0.815", "Al 2.880 0.787 0.853", "N 0.027 0.855 0.749", "N 2.378 9.858 0.825", "Al 0.356 4.469 0.881", "Al 2.951 6.178 0.785", "N -0.163 6.269 0.850", "N 2.300 4.427 0.850", "Al 5.351 9.780 0.857", "La 7.604 0.948 0.671", "N 4.861 0.733 0.905", "N 7.254 9.636 0.797", "Al 5.571 4.373 0.936", "Al 7.968 6.254 0.768", "N 4.869 6.136 0.723", "N 7.509 4.434 0.899", "Al 0.549 7.168 2.334", "Al 2.928 8.962 2.385", "N -0.188 8.949 2.359", "N 2.432 7.149 2.316", "Al 0.442 1.710 2.374", "Al 2.935 3.521 2.379", "N -0.175 3.519 2.444", "N 2.353 1.713 2.414", "Al 5.381 7.129 2.280", "Al 7.943 8.944 2.327", "N 4.801 8.927 2.416", "N 7.227 7.233 2.126", "Al 5.343 1.725 2.519", "Al 7.971 3.506 2.518", "N 4.810 3.523 2.419", "N 7.217 1.819 2.719"]}, "run_times": ["r²SCAN+rVV10 relaxation of the unit cell, with starts or steps proposed by the learned potential PET-MAD, and its Berry phases (4 atoms): 26 s on 8 vCPUs (AMD EPYC).", "r²SCAN+rVV10 relaxations and elastic bands of a clean wall in the DFT code, with starts or steps proposed by the learned potential PET-MAD (60 atoms): 322 s on 8 vCPUs (AMD EPYC).", "r²SCAN+rVV10 single points, with a search for lower electronic states (60 atoms): 61 s on 8 vCPUs (AMD EPYC).", "r²SCAN+rVV10 relaxations of the alloy's two single domains, in the DFT code, with starts or steps proposed by the learned potential PET-MAD (240 atoms): 374 s on 16 vCPUs (Intel Xeon).", "r²SCAN+rVV10 relaxations of the alloy with the wall at one place, in the DFT code, with starts or steps proposed by the learned potential PET-MAD, 5 runs (240 atoms): 200 to 412 s each on 16 vCPUs (Intel Xeon, Intel Xeon 6975P-C).", "r²SCAN+rVV10 elastic bands of one step of the wall, in the DFT code, with starts or steps proposed by the learned potential PET-MAD, 3 runs (240 atoms): 1,232 to 2,755 s each on 16 vCPUs (AMD EPYC, Intel Xeon).", "r²SCAN+rVV10 single points, with a search for lower electronic states (240 atoms): 1,285 s on 16 vCPUs (Intel Xeon).", "r²SCAN relaxation of the unit cell, with starts or steps proposed by the learned potential PET-MAD, and its Berry phases (4 atoms): 22 s on 8 vCPUs (AMD EPYC).", "r²SCAN single points, with a search for lower electronic states (240 atoms): 358 s on 16 vCPUs (AMD EPYC).", "PBEsol relaxation of the unit cell, with starts or steps proposed by the learned potential PET-MAD, and its Berry phases (4 atoms): 20 s on 8 vCPUs (AMD EPYC).", "PBEsol single points, with a search for lower electronic states (240 atoms): 770 s on 16 vCPUs (Intel Xeon).", "LDA relaxation of the unit cell, with starts or steps proposed by the learned potential PET-MAD, and its Berry phases (4 atoms): 17 s on 8 vCPUs (AMD EPYC).", "LDA single points, with a search for lower electronic states (240 atoms): 519 s on 16 vCPUs (Intel Xeon).", "HSE06 relaxation of the unit cell, with starts or steps proposed by the learned potential PET-MAD (4 atoms): 19 s on 8 vCPUs (AMD EPYC).", "HSE06 single points, with a search for lower electronic states (240 atoms): 13,496 s on 16 vCPUs (Intel Xeon)."]}